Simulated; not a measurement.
{"formula": "Al4SnO7", "space_group": "Pmn2_1", "property": "large polarons", "method": {"name": "r²SCAN, by Fröhlich's model and Feynman's solution of it, from the band masses, the Born charges and the vibrations at Γ", "program": "dft", "known_error": "In our tests on six simple semiconductors and halides, the electrons' coupling lay within 20% of the value that follows from measurements in five (listed by Devreese, arXiv:cond-mat/0004497) and was half of it in CuCl (whose measured phonon we took from memory), and holes, edges of d or f bands and compounds of Pb, Bi or Po weren't tested."}, "notes": ["Spin–orbit coupling is left out. Where an edge is made of the levels of Sn, other than s levels, it can change that carrier's mass severalfold, and the other values change with the mass.", "Masses are in electron masses, at the polar phonons' energy from each band edge, and α is the Fröhlich coupling. The model leaves out short-range forces, which can trap a carrier whatever its α.", "Here k is in the reciprocal vectors of the cell that is given.", "The remaining notes are on the crystal's structure and ground state.", "The gap in r²SCAN is typically 20 to 30% too narrow, by our tests."], "structure": {"cell": {"a": 12.64, "b": 5.177, "c": 4.966}, "sites": [["Al", "4b", 0.1207, 0.1699, 0], ["Al", "4b", 0.2443, 0.6732, 0.0139], ["Sn", "2a", 0, 0.6663, 0.3401], ["O", "2a", 0, 0.3104, 0.1005], ["O", "4b", 0.1237, 0.8375, 0.0835], ["O", "4b", 0.1479, 0.1957, 0.6646], ["O", "4b", 0.2199, 0.3643, 0.1676]], "relaxed_in": "r²SCAN", "starting_structure": "a calculated one from the Alexandria database"}, "values": {"electron_frohlich_coupling": 2.34, "electron_polaron_binding_meV": 154, "electron_polaron_mass_m_e": 1.1, "hole_frohlich_coupling": 5.36, "hole_polaron_binding_meV": 372, "hole_polaron_mass_m_e": null, "mean_longitudinal_polar_phonon_meV": 64}, "ground_state": {"method": "r²SCAN", "program": "dft", "energy_above_hull_meV_per_atom": 110, "magnetic_order": "none"}, "notes_on_the_results": {"notes": ["ε∞ is 3.04 and ε₀ is 7.12, and 1/ε∞ − 1/ε₀, as a mean over directions, is 0.187. The longitudinal polar modes that screen most lie between 19 and 125 meV. One mean stands for them only roughly.", "Electrons, at Γ: the conductivity mass is 0.66, and α uses ⟨√m⟩² = 0.65. Summed over the polar modes, α is 2.34, and with a mean phonon of 64 meV the length √(ħ/2mω) is 9.6 Å. The polaron is bound by 154 meV, and its mass is 1.1.", "Holes, at the zone-boundary point k = (0, 0.5, 0): the conductivity mass is 3.6, and α uses ⟨√m⟩² = 3.5. Summed over the polar modes, α is 5.36, and with a mean phonon of 64 meV the length √(ħ/2mω) is 4.1 Å. The polaron is bound by 372 meV, and its mass is 18. With the band's anisotropy, the coupling adds to the polaron's mass, to first order, as α = 5.75 would in a round band. By direction and band, the masses run from about 1.6 to 7.3 or more, so one mass stands for them only roughly. The polaron's mass counts as no value, since at so strong a coupling it rises steeply with any error in α, and the carrier may trap itself.", "Each band within 0.12 eV of an edge is calculated out to 0.4 Å⁻¹ from it, and interpolated smoothly between the calculated directions. The conductivity mass is from the carriers' mean squared speed in those bands, by Boltzmann's weights. Their kT is set to two fifths of the phonons' energy, so that a parabolic band's current would be carried at that energy.", "For the coupling and the range of masses, a band is taken as a parabola in each direction, which understates α and the polaron's mass where it flattens further out. Where it doesn't reach the phonons' energy, the parabola is fitted where it comes nearest to that, and is rough. In the coupling, a split-off band counts by its Boltzmann factor at 300 K, or is left out if it's over 0.04 eV away and flat in some direction. A polaron's mass is the conductivity mass times the factor that Feynman's whole solution gives for the ellipsoid that best fits its band."]}, "run_times": {"this_property": ["r²SCAN DFPT Γ-point phonons, permittivity and Born charges with their ground state (24 atoms, 32 k-points, further k-points of its own for the field's response): 62 s on 16 vCPUs (AMD EPYC).", "r²SCAN single point with band energies, 2 runs (24 atoms, 32 k-points, bands at 56 k-points): 16 to 29 s each on 16 vCPUs (AMD EPYC).", "Together these used 29 vCPU-minutes."]}}